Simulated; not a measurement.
{"formula": "NaPr(SeO4)2", "space_group": "P-1", "property": "point defect", "of": {"defect": "Mg on Pr's site"}, "method": {"name": "r²SCAN supercell at one k-point, searched from several starting structures in PBEsol, corrected for its size, and set against HSE06's band edges", "program": "VASP 6.6.1, with our DFT code for the band edges and the permittivity, and pydefect 0.10.1 for the correction", "known_error": "Twenty-four acceptors' levels were 0.26 eV from measured ones on average, and mostly too deep; formation energies were 0.5 eV off for Schottky and Frenkel pairs, nearly all in halides, and a like calculation of neutral oxygen vacancies was 0.8 eV off."}, "notes": ["Charges from +1 to −1 were calculated, in a supercell of 72 atoms whose images lie 9.7 Å apart. There, at one mean-value k-point, away from Γ, VASP relaxed twelve defect structures with PBEsol, and then, with r²SCAN, the best at each charge that the defect held. A relaxation stops, often at its first step in the second functional, once it is predicted to gain under 4 meV more in the first or 8 meV in the second, and that gain is counted. One that runs out of steps may have up to 50 meV left. The size correction (after Kumagai and Oba) uses a static permittivity of 6.9 to 9.5 by axis.", "Aligned by the mean electrostatic potential, HSE06's valence-band top lies 0.84 eV below r²SCAN's, and its conduction-band bottom 0.49 eV above r²SCAN's, whose gap is 4.45 eV with the supercell's settings. The 4f electrons of Pr are held in the core, so any band edge, level or trapping that they would bring is left out. Unless it is said below, a deep level stays put while those edges move, so its depth changes by that edge's shift.", "This Mg has no valence electron left to give once the defect's charge is −1, so at +1 the further holes are on the host's atoms. Only the nearest neighbours are listed, so longer bonds may be left out. HSE06 often makes so wide a gap too narrow, by a few tenths of an eV or, in the widest, by over 2 eV, so levels may lie further from one edge or both than is given, and one just inside the true gap may be missed. The edges' error also passes into the formation energies of charged states, and of those with a shallow or localised carrier.", "The remaining notes are on the crystal's structure and ground state.", "Pr is calculated as trivalent, with its 4f electrons held in the core, so their moment and levels are left out. Its PAW file is pslibrary's, regenerated with an added f projector that was set by agreement with VASP.", "Pr's filled 4f level can really lie above the anions' bands, and narrow the gap greatly.", "The gap in r²SCAN is usually too narrow, unless a real 4f level lies inside it."], "caution": "Some of these results are doubtful; see the notes after them.", "structure": {"cell": {"a": 6.611, "b": 7.158, "c": 7.382, "alpha": 80.85, "beta": 82.91, "gamma": 89.58}, "sites": [["Na", "2i", 0.0723, 0.1915, 0.2171], ["Pr", "2i", 0.3566, 0.694, 0.3009], ["Se", "2i", 0.1339, 0.3146, 0.7162], ["Se", "2i", 0.4274, 0.7856, 0.7883], ["O", "2i", 0.0058, 0.8534, 0.3381], ["O", "2i", 0.0327, 0.5161, 0.2613], ["O", "2i", 0.2575, 0.2443, 0.8932], ["O", "2i", 0.2725, 0.7972, 0.9784], ["O", "2i", 0.2859, 0.7865, 0.6201], ["O", "2i", 0.3213, 0.3871, 0.5481], ["O", "2i", 0.4096, 0.0356, 0.2593], ["O", "2i", 0.4358, 0.4052, 0.1812]], "relaxed_in": "r²SCAN", "starting_structure": "a calculated one from the Materials Project"}, "values": {"host_band_gap_eV": 5.78, "stable_charges": [1, -1], "transition_levels": [{"charges": "+1/-1", "above_valence_band_eV": 0.89, "below_conduction_band_eV": 4.89}], "formation_energy_with_fermi_level_at_valence_band_top_eV": {"+1": 2.52, "0": 3.6, "-1": 4.31}, "formation_energy_with_fermi_level_in_mid_gap_eV": 1.42, "growth_for_these_energies": {"chemical_potentials_from_elements_at_0_K_eV": {"Mg": -6.08, "Pr": -9.66}, "in_equilibrium_with": ["solid Na₂SeO₄ from the Materials Project", "solid Pr₂(SeO₃)₃ from the Materials Project", "solid MgSeO₃ (structure by analogy)", "solid MgSe₂O₅ from the Materials Project"]}}, "ground_state": {"method": "r²SCAN", "program": "our DFT code", "energy_above_hull_meV_per_atom": 0, "magnetic_order_without_4f_moments": "none"}, "notes_on_the_results": {"notes": ["The level (+1/−1) takes more than one electron at once (negative U), and there the charge 0 lies 0.19 eV higher.", "At a charge of −1, it has 5 O at 2.06 to 2.31 Å, where Pr had 9 O at 2.40 to 2.77 Å (of which 4 O are now 3.05 to 3.17 Å away), and lies 0.7 Å off the site. At a charge of +1, it has 5 O at 2.00 to 2.29 Å, where Pr had 9 O at 2.40 to 2.77 Å (of which 4 O are now 2.85 to 3.54 Å away), and lies 0.9 Å off the site, and 3 O atoms have moved 0.8 to 1.0 Å off their sites, and two O have formed a bond of 1.37 Å.", "By these energies the crystal can't form from O₂ at 1000 K and 1 bar (−1.10 eV for O), so the growth that needs the least of that gas is taken, whether or not it is the best. The competing phases have Pr only as trivalent, so a real phase with another valence could raise the defect's least cost.", "The following capture's numbers are only for information, and aren't settled, since its level may in truth be shallow. At a charge of 0 the defect can capture an electron from the conduction-band bottom, which frees 5.08 eV. The atoms then rearrange, by 12.8 amu^½ Å in mass-weighted distance, and give 3.53 eV to phonons, so the emission peaks at 1.55 eV. Of that relaxation, 0.36 eV is the correction for the cell's size, mostly for the ions' polarisation beyond it. The motion and its forces are only those within the cell. An atom moves by 1.5 Å or more, so that distance is too long if a like site lies nearer. By the forces that set off that motion, the phonons' mean energy is 40 meV, and so the Huang–Rhys factor is 87. That makes the band 0.89 eV wide at half its height in the cold, and 1.10 eV at 300 K. The two states' parabolas cross 0.17 eV up, which is the classical barrier to capture without light. Any error in HSE06's gap passes into these energies. This capture is at the level (0/−1), 0.70 eV above the valence-band top and 5.08 eV below the conduction-band bottom. That isn't among the levels above, since the state at a charge of 0 misses being stable by 0.19 eV where it comes nearest. In that state, with one unpaired electron and 90% of the atoms' spin on two O, it has 5 O at 2.00 to 2.31 Å, where Pr had 9 O at 2.40 to 2.77 Å (of which 4 O are now 2.80 to 3.61 Å away), and lies 0.8 Å off the site, and one O atom has moved 1.5 Å off its site, and two O have formed a bond of 1.28 Å.", "A real Pr ion may take a hole itself, and turn tetravalent, so a state or level that has holes on other atoms may not be real. Not every starting structure settled in the search for a distortion that traps a hole at a charge of −1, so a lower state at a charge of 0 may have been missed.", "These further numbers aren't settled. At a charge of 0 the search for a trapped hole found one that is bound by 1.96 eV, but without the hole that structure relaxes in PBEsol to 0.12 eV below the counted one at −1. The distortion that traps the hole costs 1.29 eV, so that its light would peak at 2.53 eV.", "With the Fermi level less than 1.47 eV below the conduction-band bottom its energy is below zero, so it would form until it had pushed the Fermi level back."]}, "run_times": {"this_property": ["Our DFT code, r²SCAN single point (24 atoms, 36 k-points): 24 s on 4 vCPUs (AMD EPYC).", "Our DFT code, HSE06 single point (24 atoms, 16 k-points): 1.8 min on 16 vCPUs (AMD EPYC).", "Our DFT code, r²SCAN single point with band energies (24 atoms, 60 k-points, bands at 4 k-points): 10 s on 16 vCPUs (AMD EPYC).", "Our DFT code, r²SCAN DFPT Γ-point phonons, permittivity and Born charges with their ground state (24 atoms, 36 k-points, 4×4×4 k-mesh for the field's response in a reduced basis): 30 min on 16 vCPUs (AMD EPYC).", "pydefect, finite-size charge corrections, 29 runs: 2 to 5 s each on 4 vCPUs (AMD EPYC), summing to 80 s.", "Its runs, timed or not, include those on the perfect crystal, and any on an element, but not those behind its hull of competing phases."]}}